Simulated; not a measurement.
{"formula": "Mg4Ag3Au2", "space_group": "C2/m", "property": "Bader charges", "method": {"name": "r²SCAN, with Bader's analysis of the density", "program": "our DFT code", "known_error": "In our tests on over 100 crystals, our DFT code's and VASP's mean charges of an element differed by 0.01 e in the median, and by about 0.3 e at most, in perchlorates, where our DFT code's match a calculation with all the electrons."}, "notes": ["Sites are numbered by element in the order of the structure's list, and are given only where an element's atoms differ by 0.05 e or more.", "A Bader charge is not an oxidation state: in a salt it's usually smaller, and in an alloy it also counts how the atoms share the space.", "Our own script averages the atoms' charges, and gives any maximum of the density on a bond between two like atoms of a non-metal or metalloid to those atoms.", "Electrons between the atoms, as in an electride, count as an atom's unless the density has a maximum there.", "The values leave out spin–orbit coupling."], "structure": {"cell": {"a": 8.045, "b": 4.577, "c": 8.67, "beta": 91.29}, "sites": [["Mg", "4i", 0.0022, 0, 0.3253], ["Mg", "4i", 0.3341, 0, 0.1129], ["Ag", "2a", 0, 0, 0], ["Ag", "4i", 0.334, 0, 0.4517], ["Au", "4i", 0.3316, 0, 0.7883]], "relaxed_in": "r²SCAN", "starting_structure": "a calculated one from the Alexandria database"}, "values": {"mean_charges_e": {"Mg": 1.58, "Ag": -0.84, "Au": -1.9}, "charges_of_unlike_sites_e": {"Ag1": -1.02, "Ag2": -0.75}, "mean_basin_volumes_Å3": {"Mg": 6.1, "Ag": 24.2, "Au": 31.4}}, "ground_state": {"method": "r²SCAN", "program": "our DFT code", "energy_above_hull_meV_per_atom": 29, "magnetic_order": "none"}, "run_times": {"this_property": ["Our DFT code, r²SCAN single point with Bader charges (9 atoms, 605 k-points): 12 s on 16 vCPUs (AMD EPYC)."]}}